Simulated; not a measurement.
{"formula": "V12PtGa3", "space_group": "Pmmm", "property": "orbital make-up of the electronic states", "method": {"name": "r²SCAN, with Löwdin's projections of the states", "program": "our DFT code", "known_error": "In our tests on 61 crystals, our DFT code and VASP agreed within 0.05 eV on a centre and 1 point on a share nine times in ten, but another choice of orbitals often changes a share by 10 to 60% of itself, and typically moves a centre by 0.1 eV, or by 0.3 for an early metal's d and 0.7 for a metal's p."}, "notes": ["Our DFT code projects the states on free atoms' orbitals, made orthogonal by Löwdin's method, and our own script averages over energy, so counts and shares are approximate.", "A shell's centre is the mean energy of the middle 80% of its filled states, over all its element's atoms, and its marks are the means around their 10% and 90% points. Its count includes its share of the bonds, so a formally empty shell has one too.", "Energies are from the Fermi level, and states are counted down to −12 eV, or −17 for V 3d, Ga 4s and Ga 4p. A shell may have gaps between its marks, so its centre is a mean and needn't be a level. Weight in a distant band can pull a mark far out, and the centre too.", "Densities of states are of both spins, and are converged to about 5%, except beside narrow peaks and in dips. Those at the Fermi level are averaged over about 0.1 eV, so beside a steep edge they take in its tail.", "The rest of the states lies in shells that aren't named, such as most elements' outer s, or in no orbital, as between the atoms. Most metals' empty p shells aren't projected on, so their neighbours' counts and shares take in part of that weight.", "These states are calculated without spin–orbit coupling, which would split Pt 5d.", "The remaining notes are on the crystal's structure and ground state.", "r²SCAN can give a metal moments that are too large, or that the real one lacks, and can choose the wrong order."], "values": {"filled_shells": {"V 3d": {"electrons_per_atom": 4.0, "centre_eV": -1.56, "lower_mark_eV": -3.8, "upper_mark_eV": -0.3}, "Pt 5d": {"electrons_per_atom": 8.7, "centre_eV": -4.92, "lower_mark_eV": -5.3, "upper_mark_eV": -3.0}, "Ga 4s": {"electrons_per_atom": 1.2, "centre_eV": -7.33, "lower_mark_eV": -8.4, "upper_mark_eV": -4.3}, "Ga 4p": {"electrons_per_atom": 2.7, "centre_eV": -2.92, "lower_mark_eV": -4.9, "upper_mark_eV": -1.1}}, "states_at_the_fermi_level_per_eV_per_atom": 1.02, "mean_states_per_eV_per_atom_in_ranges_from_the_fermi_level": {"−1.5 to 0 eV": 1.14, "−0.3 to 0 eV": 1.05, "0 to 0.3 eV": 0.95, "0 to 1.5 eV": 0.83}, "shares_at_the_fermi_level_percent": {"V 3d": 85, "Ga 4p": 4, "Pt 5d": 1, "the rest": 9}, "states_at_the_fermi_level_per_eV_per_atom_of_its_element": {"V 3d": 1.16, "Pt 5d": 0.23, "Ga 4s": 0.021, "Ga 4p": 0.22}}, "structure": {"cell": {"a": 4.775, "b": 4.776, "c": 9.585}, "sites": [["V", "2i", 0.2512, 0, 0], ["V", "2j", 0.2494, 0, 0.5], ["V", "2r", 0, 0.5, 0.1203], ["V", "2r", 0, 0.5, 0.371], ["V", "4v", 0.5, 0.2501, 0.2503], ["Pt", "1f", 0.5, 0.5, 0], ["Ga", "1h", 0.5, 0.5, 0.5], ["Ga", "2q", 0, 0, 0.2496]], "relaxed_in": "r²SCAN", "starting_structure": "a calculated one from the Alexandria database"}, "ground_state": {"method": "r²SCAN", "program": "our DFT code", "energy_above_hull_meV_per_atom": 16, "magnetic_order": "antiferromagnetic"}, "notes_on_the_results": {"notes": ["Within 1.5 eV of the Fermi level the density of states, per eV and atom and averaged over about 0.1 eV, is highest (1.75) at the lower end of that range. Within 1.5 eV of the Fermi level it is lowest (0.54) at +0.80 eV."]}, "run_times": {"this_property": ["Our DFT code, r²SCAN single point with density of states (32 atoms, 128 k-points, 686-point k-mesh for the density of states, spin-polarised): 6.3 min on 16 vCPUs (AMD EPYC)."]}}